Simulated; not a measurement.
{"material": "amorphous SiO₂/largely crystalline HfO₂ with an oxide layer of 75% Ba and 25% W", "family": "dipole layers between amorphous silica and largely crystalline hafnia", "design": {"dopant": "W", "codopant": "Ba", "share": 75}, "added_cations_1e14_per_cm2": {"Ba": 5.44, "W": 1.81}, "method": "Learned potentials made this structure. NEP89 quenched the two films, and PET-MAD relaxed them, and then, with every mass set to 25 u, melted the middle of the stack at 5000 K, held it at 3200 K for 4.5 ps, cooled it to 1400 K in 9 ps and then to 100 K, and relaxed it. r²SCAN at 500 eV (PAW, Γ point, dipole correction) then relaxed it for up to 12 steps, towards 0.12 eV/Å. Atoms tagged 0 stayed where the potentials put them, and those tagged 2 moved as one body. The undoped stacks' and crystalline oxides' values were calculated beforehand in the DFT code, with the same PAW files. A threshold shift is the vacuum step of a blank, which is the same stack with a layer of HfO₂, less this stack's.", "check_against_measurements": "This method missed its check: for six elements, differences between mean shifts were 0.32 V off, where 0.25 was allowed and predicting no change gives 0.44. That supports a large change's direction, and not its size. The other quantities are unchecked. No measured shift was compared for Ba. No measured shift was compared for W.", "limits": "There is no silicon channel, gate metal or fixed charge, and the layer was put at the interface by hand. The potentials have no explicit long-range electrostatics. PET-MAD's energies favour large dipoles more than r²SCAN's do, so it probably exaggerates differences between layers. The slab's free faces can set its gap. The melt's height is fixed by an assumed volume for each oxide, which the added thickness mostly repeats.", "note": "This is one small glass. Its step scatters from glass to glass by 0.6 to 1.2 V, depending on the layer, so only the mean of many is a prediction. A state's shares are as the DFT code divides it among the atoms, and another division would give other shares.", "zero_of_the_shifts": "The blank only adds HfO₂ to HfO₂, which should shift nothing, yet its vacuum step lies 0.26 ± 0.05 V from that of the stack with no layer, for an unknown cause. So the zero of these shifts is unsure by about that much, and those from the blank were mostly more negative than the measured ones.", "threshold_shift_of_all_cells_V": {"mean": -1.109, "standard_error": 0.077, "cells": 126, "mean_from_the_stack_with_no_layer": -0.844}, "r2SCAN": {"vacuum_step_hafnia_less_silica_eV": -0.999, "slab_gap_eV": 3.552, "highest_filled_state_shares": {"O": 0.95, "Si": 0.03, "Hf": 0.0, "W": 0.0, "Ba": 0.02}, "lowest_empty_state_shares": {"O": 0.4, "Si": 0.0, "Hf": 0.54, "W": 0.05, "Ba": 0.01}, "threshold_shift_V": -0.594, "largest_force_left_eV_per_angstrom": 0.451, "dopants": {"Ba": {"effective_coordination_number": 5.41, "oxygen_bond_angstrom": 2.728, "share_of_its_oxygens_on_Si": 0.52, "share_of_its_oxygens_on_Hf": 0.26}, "W": {"effective_coordination_number": 3.96, "oxygen_bond_angstrom": 1.781, "share_of_its_oxygens_on_Si": 0.0, "share_of_its_oxygens_on_Hf": 0.25}}, "Si_O_Si_bridges": 46, "oxygens_on_one_Si": 5, "O_O_bonds": 0}, "structure_from_the_learned_potentials": {"cell_angstrom": [10.5, 10.5, 30.0], "elements": "O O O Si O O Si O O Si Si Si O O Si Si O Si O Si O Si Si Si O O Si O Si O O O Si Si O O Si O O Si O O Si O O O O O O O O O O Si O Si Si O O Si O O O O O O O O Si O O O O O O O Hf Hf Hf Hf Hf Hf O Hf O Hf O O O O Hf O Hf O O O Hf O O Hf O O O O O O Hf Hf O O O O Hf Hf O O O O O O O O O O Hf O O O O O Hf Hf Hf Hf O Hf O Hf O O O O O Hf O O W O O O O O O Ba O Ba Ba W Ba O Ba Ba O O", "tags": "10010000100000111011110111110010001010000100001011110011000110000111010121122221211111121222112222112211111121212121211121222121221122221212122111111111111111111111", "positions_angstrom": [[1.77, 9.909, 12.895], [1.394, 6.51, 7.438], [8.62, 4.161, 5.181], [10.09, 7.986, 11.068], [8.257, 10.079, 8.72], [5.277, 7.773, 5.653], [3.845, 8.242, 6.22], [9.301, 0.424, 6.619], [5.078, 8.238, 10.199], [4.896, 7.31, 8.931], [1.675, 0.043, 8.806], [8.517, 4.153, 8.309], [9.757, 8.275, 7.352], [2.667, 0.768, 7.769], [8.512, 10.357, 10.282], [7.735, 2.773, 10.482], [3.904, 0.995, 12.039], [6.628, 7.547, 6.506], [4.292, 5.881, 9.314], [2.934, 10.256, 11.814], [4.08, 2.29, 9.963], [7.523, 8.618, 12.41], [4.367, 3.67, 6.224], [4.802, 7.876, 11.76], [9.91, 9.613, 10.753], [4.615, 3.164, 12.676], [6.028, 3.99, 12.53], [8.696, 7.61, 11.817], [2.022, 5.938, 6.056], [6.277, 7.185, 8.073], [7.648, 9.433, 13.756], [3.202, 4.806, 6.089], [3.911, 0.792, 6.759], [8.727, 9.536, 7.27], [6.584, 2.366, 9.451], [3.847, 7.892, 7.824], [1.111, 8.514, 13.598], [3.892, 2.138, 5.801], [4.679, 3.568, 7.813], [0.535, 7.675, 8.159], [0.061, 2.708, 6.35], [7.21, 2.941, 12.012], [7.195, 4.681, 5.851], [7.486, 8.92, 6.439], [1.434, 8.998, 8.402], [0.747, 5.16, 5.339], [10.387, 9.167, 14.368], [3.81, 9.864, 5.978], [10.47, 7.232, 9.663], [8.704, 1.437, 10.69], [7.328, 9.746, 11.194], [1.887, 2.455, 12.053], [7.202, 4.192, 7.389], [10.064, 4.243, 6.0], [6.459, 4.629, 13.887], [4.254, 5.317, 10.811], [5.148, 2.332, 8.741], [7.341, 6.294, 5.79], [0.371, 0.977, 8.605], [3.431, 2.578, 11.514], [2.261, 10.383, 10.328], [2.702, 7.331, 5.466], [9.688, 4.899, 7.452], [8.979, 2.593, 8.425], [5.714, 4.137, 5.373], [0.744, 7.672, 12.16], [5.77, 4.908, 11.195], [8.293, 4.257, 9.932], [9.943, 1.676, 7.474], [3.878, 6.543, 11.85], [5.21, 1.019, 7.755], [3.969, 9.094, 12.311], [9.937, 0.883, 24.819], [2.954, 7.321, 20.455], [0.914, 1.526, 19.868], [1.188, 3.276, 22.803], [2.94, 4.693, 23.285], [1.188, 2.03, 24.391], [8.194, 7.275, 24.394], [9.74, 5.76, 18.944], [6.44, 4.694, 23.284], [8.042, 3.271, 20.686], [2.838, 4.318, 15.762], [8.232, 8.282, 20.673], [8.659, 3.721, 16.806], [2.782, 0.345, 19.045], [6.625, 9.753, 21.102], [8.199, 8.524, 22.812], [7.994, 4.573, 19.181], [1.19, 5.804, 23.004], [9.941, 9.939, 23.297], [1.191, 8.525, 22.811], [1.322, 3.409, 20.499], [7.965, 7.031, 19.066], [9.944, 8.571, 24.774], [2.939, 8.573, 24.767], [8.189, 2.028, 24.389], [2.937, 3.326, 24.759], [5.164, 7.525, 18.904], [6.372, 5.934, 19.634], [9.938, 3.324, 24.765], [4.688, 0.555, 23.0], [9.938, 9.665, 21.155], [8.323, 9.575, 19.104], [0.909, 4.596, 18.986], [2.523, 1.73, 17.524], [4.612, 8.459, 20.695], [5.16, 8.941, 17.455], [4.691, 5.808, 22.996], [10.134, 7.112, 20.456], [6.437, 3.324, 24.755], [2.915, 4.458, 21.199], [2.937, 9.941, 23.293], [6.728, 0.43, 19.42], [2.944, 6.13, 24.813], [6.425, 4.544, 21.216], [8.191, 0.551, 23.005], [9.912, 4.103, 21.11], [0.286, 2.739, 15.171], [10.171, 6.739, 17.365], [2.939, 0.885, 24.816], [6.446, 10.477, 17.465], [1.187, 0.553, 23.006], [4.686, 3.281, 22.801], [6.439, 9.942, 23.293], [6.195, 2.165, 20.285], [6.441, 6.131, 24.812], [6.374, 7.252, 21.132], [8.195, 3.276, 22.803], [8.192, 5.804, 23.001], [10.02, 0.246, 19.327], [4.604, 3.453, 20.555], [4.688, 2.031, 24.385], [4.692, 7.277, 24.391], [9.94, 6.129, 24.817], [9.941, 4.691, 23.289], [5.046, 2.584, 16.274], [1.191, 7.276, 24.395], [3.287, 2.118, 20.022], [6.442, 8.573, 24.765], [2.858, 9.794, 21.122], [4.69, 8.53, 22.809], [6.437, 0.884, 24.813], [1.299, 8.309, 20.752], [4.739, 10.142, 19.43], [3.276, 9.504, 17.401], [9.393, 2.266, 16.156], [8.55, 1.565, 19.807], [3.058, 1.567, 14.729], [3.093, 4.273, 11.048], [1.149, 9.462, 19.055], [9.804, 0.912, 17.346], [6.195, 7.679, 12.498], [10.385, 1.142, 12.988], [4.97, 4.631, 18.99], [2.113, 6.947, 16.942], [1.85, 4.994, 13.253], [3.282, 2.591, 16.11], [5.724, 0.88, 14.034], [1.96, 7.435, 14.42], [8.582, 8.802, 16.135], [6.261, 5.052, 16.201], [8.284, 1.553, 14.984], [5.932, 7.732, 16.179]]}, "structure_after_r2SCAN": {"cell_angstrom": [10.5, 10.5, 30.0], "elements": "O O O Si O O Si O O Si Si Si O O Si Si O Si O Si O Si Si Si O O Si O Si O O O Si Si O O Si O O Si O O Si O O O O O O O O O O Si O Si Si O O Si O O O O O O O O Si O O O O O O O Hf Hf Hf Hf Hf Hf O Hf O Hf O O O O Hf O Hf O O O Hf O O Hf O O O O O O Hf Hf O O O O Hf Hf O O O O O O O O O O Hf O O O O O Hf Hf Hf Hf O Hf O Hf O O O O O Hf O O W O O O O O O Ba O Ba Ba W Ba O Ba Ba O O", "tags": "10010000100000111011110111110010001010000100001011110011000110000111010121122221211111121222112222112211111121212121211121222121221122221212122111111111111111111111", "positions_angstrom": [[1.786, 10.074, 12.898], [1.394, 6.51, 7.438], [8.62, 4.161, 5.181], [10.086, 8.054, 11.06], [8.257, 10.079, 8.72], [5.277, 7.773, 5.653], [3.845, 8.242, 6.22], [9.301, 0.424, 6.619], [5.11, 8.242, 10.194], [4.896, 7.31, 8.931], [1.675, 0.043, 8.806], [8.517, 4.153, 8.309], [9.757, 8.275, 7.352], [2.667, 0.768, 7.769], [8.494, 10.396, 10.279], [7.736, 2.822, 10.495], [3.952, 1.019, 12.0], [6.628, 7.547, 6.506], [4.252, 5.906, 9.325], [2.933, 10.326, 11.792], [4.058, 2.315, 9.936], [7.546, 8.649, 12.394], [4.367, 3.67, 6.224], [4.798, 7.921, 11.753], [9.897, 9.669, 10.742], [4.712, 3.148, 12.588], [6.053, 4.056, 12.511], [8.662, 7.624, 11.729], [2.022, 5.938, 6.056], [6.277, 7.185, 8.073], [7.747, 9.429, 13.742], [3.202, 4.806, 6.089], [3.911, 0.792, 6.759], [8.727, 9.536, 7.27], [6.572, 2.395, 9.482], [3.847, 7.892, 7.824], [1.093, 8.727, 13.624], [3.892, 2.138, 5.801], [4.679, 3.568, 7.813], [0.535, 7.675, 8.159], [0.061, 2.708, 6.35], [7.3, 3.067, 12.034], [7.195, 4.681, 5.851], [7.486, 8.92, 6.439], [1.434, 8.998, 8.402], [0.747, 5.16, 5.339], [10.421, 9.472, 14.39], [3.81, 9.864, 5.978], [10.492, 7.263, 9.679], [8.685, 1.471, 10.686], [7.308, 9.79, 11.196], [1.935, 2.45, 12.039], [7.202, 4.192, 7.389], [10.064, 4.243, 6.0], [6.353, 4.793, 13.855], [4.256, 5.348, 10.825], [5.148, 2.332, 8.741], [7.341, 6.294, 5.79], [0.371, 0.977, 8.605], [3.472, 2.619, 11.507], [2.261, 10.4, 10.313], [2.702, 7.331, 5.466], [9.688, 4.899, 7.452], [8.979, 2.593, 8.425], [5.714, 4.137, 5.373], [0.698, 7.831, 12.211], [5.788, 4.966, 11.164], [8.316, 4.286, 9.922], [9.943, 1.676, 7.474], [3.89, 6.582, 11.863], [5.21, 1.019, 7.755], [3.936, 9.13, 12.273], [9.878, 2.243, 24.675], [2.899, 8.66, 20.305], [0.817, 2.83, 19.853], [1.129, 4.636, 22.659], [2.882, 6.053, 23.14], [1.129, 3.391, 24.246], [8.135, 8.635, 24.25], [9.715, 6.994, 18.988], [6.381, 6.054, 23.139], [7.953, 4.578, 20.518], [3.112, 5.114, 15.564], [8.184, 9.616, 20.555], [8.132, 4.384, 16.288], [2.686, 1.659, 19.011], [6.584, 11.093, 20.968], [8.14, 9.885, 22.667], [7.954, 5.827, 18.956], [1.131, 7.164, 22.859], [9.882, 11.299, 23.153], [1.132, 9.885, 22.666], [1.303, 4.695, 20.418], [7.976, 8.327, 18.926], [9.885, 9.932, 24.629], [2.88, 9.934, 24.623], [8.13, 3.388, 24.245], [2.878, 4.686, 24.615], [5.125, 8.841, 18.735], [6.339, 7.268, 19.436], [9.879, 4.684, 24.62], [4.63, 1.915, 22.856], [9.867, 11.006, 21.034], [8.274, 10.884, 18.998], [0.939, 5.867, 18.879], [2.246, 3.003, 17.476], [4.567, 9.773, 20.556], [4.958, 10.265, 17.314], [4.632, 7.168, 22.852], [10.071, 8.436, 20.42], [6.378, 4.685, 24.61], [2.88, 5.812, 21.065], [2.878, 11.302, 23.149], [6.65, 1.736, 19.255], [2.885, 7.491, 24.668], [6.376, 5.905, 21.038], [8.132, 1.912, 22.86], [9.834, 5.493, 20.921], [-0.051, 3.583, 14.717], [10.245, 7.833, 17.363], [2.88, 2.245, 24.671], [6.411, 11.61, 17.345], [1.128, 1.913, 22.862], [4.628, 4.641, 22.656], [6.38, 11.302, 23.148], [6.12, 3.498, 20.151], [6.382, 7.491, 24.667], [6.322, 8.574, 20.956], [8.136, 4.636, 22.658], [8.133, 7.164, 22.856], [9.951, 1.576, 19.209], [4.552, 4.811, 20.381], [4.629, 3.391, 24.24], [4.633, 8.638, 24.246], [9.881, 7.489, 24.672], [9.882, 6.051, 23.144], [5.074, 3.593, 16.884], [1.132, 8.636, 24.251], [3.188, 3.507, 19.887], [6.383, 9.933, 24.62], [2.784, 11.122, 21.005], [4.631, 9.89, 22.664], [6.378, 2.245, 24.669], [1.233, 9.636, 20.62], [4.676, 11.471, 19.367], [3.174, 11.046, 17.358], [9.127, 3.042, 15.785], [8.456, 2.894, 19.621], [3.476, 2.274, 14.905], [3.107, 4.306, 11.086], [1.056, 10.79, 18.962], [9.769, 2.058, 17.183], [6.18, 7.754, 12.533], [10.402, 1.352, 12.948], [4.888, 6.002, 18.807], [2.207, 7.397, 17.001], [1.754, 5.228, 13.24], [3.46, 3.444, 16.21], [5.711, 0.712, 13.912], [1.958, 7.666, 14.436], [8.702, 9.693, 16.228], [5.998, 6.009, 15.822], [8.25, 1.834, 14.823], [5.371, 9.183, 15.794]]}, "run_times": ["melt and quench of 2 cells with the learned potential PET-MAD, 64 runs (164 atoms): 1,806 to 5,911 s each on 4 vCPUs (AMD EPYC, Intel Xeon).", "r²SCAN relaxation, 127 runs (164 atoms): 127 to 850 s each on 16 vCPUs (AMD EPYC, Intel Xeon).", "HSE06 single point, 4 runs (164 atoms): 457 to 719 s each on 16 vCPUs (AMD EPYC)."]}